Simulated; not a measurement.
{"material": "Hf0.5Zr0.5O2 with In on 18.8% of the cation sites and compensating vacancies on 4.69% of the O sites, stress-free", "series": ["Hf0.5Zr0.5O2 with 6 X on cation sites and 3 anion vacancies, in a cell of 32 formula units, stress-free: the element X changes", "Hf0.5Zr0.5O2 with 2n In on cation sites and n anion vacancies, in a cell of 32 formula units, stress-free: the number n changes"], "method": "Plane-wave PAW DFT in our DFT code, with static nuclei, in a neutral periodic cell of 32 formula units, Hf13Zr13In6O61. Structures were searched with the learned potential PET-MAD, which also proposed the steps, and relaxed on r²SCAN+rVV10's forces at the k-point (¼, ¼, ¼). Values in r²SCAN, PBEsol and LDA are each relaxed again in that functional, on its own lattice, and HSE06's are single points on the r²SCAN+rVV10 structures. Energies, gaps and charges are taken on four k-points that include Γ, after a search for lower electronic states, which also tries spin in the main method, and in the others if the gap is narrow. A gap is between the last filled and the first empty level there, a defect's included. The smooth cutoff is centred at 570 eV, or 510 eV in HSE06. The cell's edges are free and its angles held. The polar phase's long axis is a, its polar and spacer layers alternate along b, and its polar axis is c. Space groups are those of the pure oxides. The starting state was tested for a plateau by relaxing its atoms further, towards 0.001 eV/Å, and then its cell if they moved, and any fall of over 0.5 meV per formula unit was kept. The reversed states and any minimum on a route weren't tested so. The cations are in one fixed quasi-random arrangement. Coordinations are Hoppe's effective ones, with their weighted bond lengths. The dopants' and vacancies' sites aren't searched again in the reversed state, so it can differ in energy. Uniform reversal is a climbing elastic band on which the rows of anions along c are held in step, as is the ions' net shift along a and b. The atoms are otherwise free. A barrier is its top over the starting state. That top wasn't tested for a second unstable direction, so a lower way may lie beside it. The polarisation is half the charge that a reversal moves along c, by Berry phases. Those phases, and the images' and the reversed state's energies, are at (¼, ¼, ¼). The steepest slope is the field along c at which the band's own path would run downhill throughout. Nothing is relaxed in a field, so it only estimates the intrinsic coercive field. Real films switch by nuclei and moving walls, at lower fields. The free path holds no atoms, and its barrier depends on the cell's size. It was searched with PET-MAD, on which its way between the saddles rests. The other methods have only the saddle that is highest in the main one.", "known_errors": ["The checks against measurements give mean differences, for r²SCAN+rVV10 unless another method is named. Our marks were set beforehand. A value's is in brackets, and changes between compositions or stresses have to be within 50% of their size, with 80% going the right way.", "The polarisation by the tetragonal route, against spontaneous ones inferred from Y-doped HfO2 films: 12% off on 3 values (mark 20%). This met our marks.", "That polarisation, against √3 times the remanent one of (111) HfO2 films with Ce, Y or Zr: 2.1 times as large on 5 values (mark 20%); the changes are 46% off; 2 of 2 go the right way. This missed our marks. A remanent value counts only the part of a film that is polar and switches.", "The steepest slope of a uniform reversal's energy against its polarisation, on the route where it's least, against the coercive fields along c of (111) HfO2 films with Ce, Y or Zr: 7.7 times as large on 5 values (mark 50%). This missed our marks. Films switch by nuclei and moving walls.", "Barriers have no measured values. Other dopants weren't checked, nor the effects of vacancies or strain.", "VASP's r²SCAN+rVV10 differs by 4% on 22 barriers (of 74 meV per formula unit on average).", "In undoped crystals, on 24 barriers (of 106 meV per formula unit on average), the differences from the RPA are 5% for r²SCAN+rVV10, 7% for r²SCAN, 5% for PBEsol, 9% for LDA and 12% for HSE06.", "The free path is searched twice, the second time harder, and the lower sound one is kept. ", "Our DFT code warns that the Berry phases' mesh is coarse, but 2×2×4 k-points changed 15 polarisations by 0.3% at most.", "Another quasi-random arrangement of the dopants changed 48 uniform barriers by 11% on average, and 37 meV per formula unit at most."], "doubts": ["Some of these results are doubtful; see the notes after them."], "starting_state": {"r²SCAN+rVV10": {"a_b_c_A": [5.205, 5.084, 5.091], "volume_per_cation_site_A3": 33.68, "by_element": {"In": {"coordination": 6.3, "bond_A": 2.208, "bader_charge_e": 2.0}, "Hf": {"coordination": 6.6, "bond_A": 2.128, "bader_charge_e": 2.73}, "Zr": {"coordination": 6.4, "bond_A": 2.131, "bader_charge_e": 2.68}, "O": {"coordination": 3.4, "bond_A": 2.143, "bader_charge_e": -1.35}}, "mean_anion_shifts_from_fluorite_A": {"tetragonal_along_a": 0.264, "polar_along_c": 0.227, "antipolar_along_c": 0.222}}, "gap_eV": {"r²SCAN+rVV10": 3.68, "HSE06": 4.72}}, "uniform_reversal": {"by the tetragonal structure": {"motion": "The threefold oxygens go back through their fluorite sites, and the same layers end polar.", "no_band_to_a_reversed_state": "In r²SCAN+rVV10 the reversed state distorted past our own limits for counting it as that phase, or changed its variant. It ended 0.29 Å rms from the pure polar phase, with 6 atoms over 0.7 Å from its sites, and 39% of the way to the tetragonal phase.", "r²SCAN+rVV10": {"tetragonal_minimum": "a distorted one, in which only 68% of the Hf and Zr that could have eight bonds keep them", "anions'_mean_travel_against_the_cations_A": 0.215, "effective_charge_of_an_anion_over_that_travel_e": -1.94, "images": {"charge_switched_uC_per_cm2": [0.0, 4.9, 11.3, 18.0, 24.7, 31.9, 37.8], "energy_meV_per_formula_unit": [0.0, 6.9, 20.5, 24.5, 21.2, 3.9, -2.9], "largest_force_left_eV_per_A": 0.06}}, "top": {"r²SCAN+rVV10": {"a_b_c_A": [5.182, 5.096, 5.095], "volume_per_cation_site_A3": 33.63, "by_element": {"In": {"coordination": 6.2, "bond_A": 2.203, "bader_charge_e": 2.0}, "Hf": {"coordination": 6.3, "bond_A": 2.119, "bader_charge_e": 2.72}, "Zr": {"coordination": 6.6, "bond_A": 2.143, "bader_charge_e": 2.69}, "O": {"coordination": 3.4, "bond_A": 2.144, "bader_charge_e": -1.35}}, "mean_anion_shifts_from_fluorite_A": {"tetragonal_along_a": 0.226, "polar_along_c": 0.119, "antipolar_along_c": 0.1}}, "gap_eV": {"r²SCAN+rVV10": 3.77, "HSE06": 4.81}}}, "with the layers changing roles": {"motion": "The spacer layers turn polar as the polar ones turn into spacers. Halfway is the Pbcn structure, or the tetragonal one where the antipolar shift vanishes.", "barrier_meV_per_formula_unit": {"r²SCAN+rVV10": 40.6, "r²SCAN": 35.6, "HSE06": 32.8}, "polarisation_uC_per_cm2": {"r²SCAN+rVV10": 38.3, "r²SCAN": 37.1, "PBEsol": 38.1}, "steepest_slope_as_a_field_there_and_back_MV_per_cm": {"r²SCAN+rVV10": [10.7, 8.1], "r²SCAN": [10.9, 7.2], "PBEsol": [9.3, 7.5]}, "reversed_state's_energy_meV_per_formula_unit": {"r²SCAN+rVV10": 39.8, "r²SCAN": 35.2, "PBEsol": 34.7}, "antipolar_shift_near_halfway_A": {"r²SCAN+rVV10": 0.02, "r²SCAN": 0.01, "PBEsol": 0.02}, "r²SCAN+rVV10": {"anions'_mean_travel_against_the_cations_A": 0.435, "effective_charge_of_an_anion_over_that_travel_e": -1.94, "images": {"charge_switched_uC_per_cm2": [0.0, 6.8, 13.2, 20.4, 26.4, 31.5, 36.4, 41.2, 46.8, 49.3, 66.2, 76.2, 76.6], "energy_meV_per_formula_unit": [0.0, 8.7, 20.0, 22.3, 23.6, 24.1, 23.7, 24.7, 29.4, 21.3, 37.3, 40.8, 39.8], "largest_force_left_eV_per_A": 0.05}}, "top": {"r²SCAN+rVV10": {"a_b_c_A": [5.249, 5.104, 5.083], "volume_per_cation_site_A3": 34.05, "by_element": {"In": {"coordination": 5.8, "bond_A": 2.174, "bader_charge_e": 1.99}, "Hf": {"coordination": 6.3, "bond_A": 2.116, "bader_charge_e": 2.72}, "Zr": {"coordination": 6.4, "bond_A": 2.134, "bader_charge_e": 2.68}, "O": {"coordination": 3.3, "bond_A": 2.135, "bader_charge_e": -1.35}}, "mean_anion_shifts_from_fluorite_A": {"tetragonal_along_a": 0.317, "polar_along_c": -0.204, "antipolar_along_c": 0.216}}, "gap_eV": {"r²SCAN+rVV10": 3.55, "HSE06": 4.63}}}, "across the cation planes": {"motion": "The threefold oxygens go on through a plane of cations, by the Pbcm structure. That moves charge the opposite way to the other two routes.", "no_band_to_a_reversed_state": "In r²SCAN+rVV10 the reversed state distorted past our own limits for counting it as that phase, or changed its variant. It ended 0.35 Å rms from the pure polar phase, with 7 atoms over 0.7 Å from its sites, and 47% of the way to the tetragonal phase."}}, "lowest_free_path_found": {"search": "PET-MAD relaxed 6 paths, towards 1 reversed state. The one that was kept, by its r²SCAN+rVV10 top, began as the route with the layers changing roles, taken as a moving front. It has 1 high summit in PET-MAD, of which r²SCAN+rVV10 refined 1.", "barrier_meV_per_formula_unit": {"r²SCAN+rVV10": 39.9, "r²SCAN": 35.2, "PBEsol": 34.7, "HSE06": 32.5}, "note": "Its rows of oxygen are in step at its top, as at a saddle of uniform reversal, though a single atom can lead the motion there.", "r²SCAN+rVV10": {"barrier_eV_per_cell": 1.28, "rows_of_oxygen_at_the_top": {"under a fifth of the way": 0, "on their way": 0, "over four fifths of the way": 16}}, "top": {"r²SCAN+rVV10": {"a_b_c_A": [5.253, 5.105, 5.078], "volume_per_cation_site_A3": 34.04, "by_element": {"In": {"coordination": 5.9, "bond_A": 2.177, "bader_charge_e": 1.99}, "Hf": {"coordination": 6.3, "bond_A": 2.115, "bader_charge_e": 2.72}, "Zr": {"coordination": 6.4, "bond_A": 2.133, "bader_charge_e": 2.68}, "O": {"coordination": 3.3, "bond_A": 2.135, "bader_charge_e": -1.35}}, "mean_anion_shifts_from_fluorite_A": {"tetragonal_along_a": 0.322, "polar_along_c": -0.211, "antipolar_along_c": 0.223}}, "gap_eV": {"r²SCAN+rVV10": 3.51, "HSE06": 4.59}}}, "changes": {"from": "Hf0.5Zr0.5O2, stress-free", "the barrier to uniform reversal with the layers changing roles, in meV per formula unit": "Not compared, as the two cases' bands pass by different structures halfway.", "the barrier on the lowest free path found, in meV per formula unit": {"methods_agree_on_the_sign": "yes among these, but there is no value in LDA", "note": "The two paths lead to different reversed states, by different routes, which the methods can rank differently. The two paths differ in kind, as only one has its rows in step at its top."}}, "r²SCAN+rVV10_structure_at_the_top_with_the_layers_changing_roles": {"cell_A": [[10.498, 0.0, 0.0], [0.0, 10.209, 0.0], [0.0, 0.0, 10.166]], "fractional_positions": {"In": "0.0143 0.9922 0.0332; 0.2286 0.5009 0.2830; 0.4918 0.2510 0.2818; 0.4983 0.5022 0.5108; 0.4855 0.7605 0.7772; 0.7276 0.4929 0.2854", "Hf": "0.0142 0.9897 0.5346; 0.9865 0.2658 0.7802; 0.0061 0.4889 0.5214; 0.9866 0.7582 0.2834; 0.2633 0.2564 0.5306; 0.2664 0.7589 0.5288; 0.4755 0.2579 0.7930; 0.5285 0.5118 0.0163; 0.4840 0.7591 0.2839; 0.7369 0.9915 0.7821; 0.7386 0.2444 0.0024; 0.7751 0.2421 0.5131; 0.7657 0.7640 0.0354", "Zr": "0.0054 0.2451 0.2758; 0.0291 0.5050 0.0183; 0.9852 0.7666 0.7838; 0.2357 0.9892 0.2890; 0.2384 0.9878 0.7790; 0.2377 0.2394 0.0117; 0.2405 0.5120 0.7618; 0.2682 0.7623 0.0331; 0.5134 0.9947 0.0388; 0.5119 0.9986 0.5336; 0.7347 0.9849 0.2866; 0.7538 0.5160 0.7712; 0.7612 0.7522 0.5306", "O": "0.1473 0.1106 0.1396; 0.0733 0.0868 0.3708; 0.1791 0.0983 0.6170; 0.0913 0.1238 0.8855; 0.1249 0.3649 0.1466; 0.1304 0.3486 0.4069; 0.1074 0.3634 0.6486; 0.1437 0.3713 0.8895; 0.1895 0.5947 0.0987; 0.0637 0.5952 0.3600; 0.1661 0.5973 0.5974; 0.0764 0.6040 0.8529; 0.1212 0.8519 0.1591; 0.1339 0.8559 0.4084; 0.1138 0.8586 0.6554; 0.1380 0.8614 0.9031; 0.4063 0.1586 0.1117; 0.3236 0.1411 0.3794; 0.4351 0.1604 0.6186; 0.3294 0.1489 0.8570; 0.3756 0.3900 0.3811; 0.3698 0.3861 0.6615; 0.3929 0.3790 0.9412; 0.4348 0.6517 0.1103; 0.3212 0.6649 0.3586; 0.4063 0.6460 0.6190; 0.3257 0.6510 0.8673; 0.3674 0.8940 0.1582; 0.3874 0.8903 0.4090; 0.3612 0.8963 0.6514; 0.3875 0.8995 0.9078; 0.6797 0.0912 0.1149; 0.5814 0.0906 0.3658; 0.6792 0.1077 0.6200; 0.5861 0.1162 0.8822; 0.6139 0.3586 0.1399; 0.6307 0.3531 0.4376; 0.6386 0.3643 0.8571; 0.6949 0.5892 0.0987; 0.5698 0.6000 0.3478; 0.6687 0.5882 0.6070; 0.5868 0.6045 0.8585; 0.6158 0.8534 0.1587; 0.6333 0.8543 0.4097; 0.6156 0.8677 0.6583; 0.6426 0.8720 0.9144; 0.8990 0.2391 0.1087; 0.8351 0.1426 0.3539; 0.9358 0.1523 0.6098; 0.8324 0.1522 0.8520; 0.8876 0.3856 0.3798; 0.8514 0.3803 0.6448; 0.8874 0.4008 0.9037; 0.9352 0.6527 0.1105; 0.8242 0.6574 0.3644; 0.9144 0.6372 0.6272; 0.8270 0.6682 0.8663; 0.8668 0.8929 0.1593; 0.8863 0.8878 0.4116; 0.8634 0.8891 0.6574; 0.8866 0.8989 0.9064"}}, "notes_on_the_results": {"doubts": ["The cell that is listed as the polar phase is strongly distorted, and lies 32% of the way to the antipolar phase. The other energies count from it.", "Of two searches for the stress-free polar phase, before any neutral vacancy was added, the less distorted cell was kept, which lay 32% of the way to another phase or variant. The other, at 34%, was 7 meV per formula unit lower in r²SCAN+rVV10.", "In LDA, the reversed state of the route with the layers changing roles relaxed to a structure nearer to the tetragonal phase. It ended 0.30 Å rms from the pure tetragonal phase, with 2 atoms over 0.7 Å from its sites, and 14% of the way to the antipolar phase.", "In LDA no saddle was found near the free path's top, so it has no value there."]}, "run_times": ["tighter r²SCAN+rVV10 relaxations of the phases in our DFT code, 12 runs (93 atoms): 54 to 233 s each on 8 vCPUs (AMD EPYC, Intel Xeon).", "one route's r²SCAN+rVV10 relaxations and elastic bands in our DFT code, with starts and steps from PET-MAD, 3 runs (93 atoms): 431 to 4,241 s each on 8 vCPUs (AMD EPYC, Intel Xeon).", "a search for paths with PET-MAD, and its r²SCAN+rVV10 saddles in our DFT code, 2 runs (93 atoms): 381 to 557 s each on 16 vCPUs (AMD EPYC, Intel Xeon).", "r²SCAN+rVV10 single points in our DFT code, with a search for lower electronic states and Bader charges (93 atoms): 1,278 s on 8 vCPUs (Intel Xeon).", "the phases, bands and saddle relaxed again in r²SCAN, in our DFT code, with steps from PET-MAD (93 atoms): 1,187 s on 8 vCPUs (Intel Xeon).", "tighter r²SCAN relaxations of the phases in our DFT code (93 atoms): 521 s on 8 vCPUs (Intel Xeon).", "r²SCAN single points in our DFT code, with a search for lower electronic states (93 atoms): 458 s on 8 vCPUs (AMD EPYC).", "the phases, bands and saddle relaxed again in PBEsol, in our DFT code, with steps from PET-MAD (93 atoms): 2,934 s on 8 vCPUs (Intel Xeon).", "tighter PBEsol relaxations of the phases in our DFT code (93 atoms): 380 s on 8 vCPUs (Intel Xeon).", "PBEsol single points in our DFT code, with a search for lower electronic states (93 atoms): 128 s on 8 vCPUs (AMD EPYC).", "the phases, bands and saddle relaxed again in LDA, in our DFT code, with steps from PET-MAD (93 atoms): 363 s on 8 vCPUs (Intel Xeon).", "tighter LDA relaxations of the phases in our DFT code (93 atoms): 241 s on 8 vCPUs (Intel Xeon).", "LDA single points in our DFT code, with a search for lower electronic states (93 atoms): 81 s on 8 vCPUs (Intel Xeon).", "HSE06 single points in our DFT code, with a search for lower electronic states (93 atoms): 5,451 s on 16 vCPUs (Intel Xeon).", "r²SCAN+rVV10 single points in our DFT code, with a search for lower electronic states and Berry phases (93 atoms): 429 s on 16 vCPUs (AMD EPYC).", "r²SCAN single points in our DFT code, with a search for lower electronic states and Berry phases (93 atoms): 834 s on 8 vCPUs (Intel Xeon).", "PBEsol single points in our DFT code, with a search for lower electronic states and Berry phases (93 atoms): 189 s on 8 vCPUs (Intel Xeon).", "r²SCAN+rVV10 single points in our DFT code, with a search for lower electronic states, 2 runs (93 atoms): 162 to 243 s each on 16 vCPUs (Intel Xeon).", "HSE06 single points in our DFT code, with a search for lower electronic states (93 atoms): 14 s on one H100."]}